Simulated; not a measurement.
{"formula": "K2NiS2", "space_group": "Immm", "property": "effective masses", "method": {"name": "r²SCAN without spin–orbit coupling or phonons, as the bare bands' conductivity masses, averaged over each edge's carriers at 300 K", "program": "The DFT code and BoltzTraP2 26.3.1", "known_error": "We have no test on the edges of a gap that may lie between d levels, whose masses depend strongly on the functional."}, "notes": ["A carrier's mass is the harmonic mean over directions.", "The distance to the next band is the least at one k-point, among the states within 0.1 eV of the edge.", "Values are capped at 50 mₑ. A heavier mass is only rough, and the interpolation's noise can make it far too light.", "Coordinates of k are in the reciprocal axes of the conventional cell."], "caution": "Some of these results are doubtful; see the notes after them.", "structure": {"cell": {"a": 3.411, "b": 7.076, "c": 9.379}, "sites": [["K", "4i", 0, 0, 0.3098], ["Ni", "2b", 0, 0.5, 0.5], ["S", "4g", 0, 0.2054, 0]], "relaxed_in": "r²SCAN", "starting_structure": "a calculated one from the Alexandria database"}, "values": {"electron_mass_mₑ": 0.97, "electron_masses_by_direction_mₑ": {"along a": 0.51, "along b": 0.91, "along c": 36}, "electron_density_of_states_mass_mₑ": 4.1, "effective_density_of_conduction_states_at_300_K_per_cm3": 2.1e+20, "conduction_bottom_at": "near k = (0.26, 0.51, 0)", "distance_to_the_next_conduction_band_eV": 2.47, "hole_mass_mₑ": 2.7, "hole_masses_by_direction_mₑ": {"along a": 1.2, "along b": 4.2, "along c": "over 50"}, "hole_density_of_states_mass_mₑ": 7.9, "effective_density_of_valence_states_at_300_K_per_cm3": 5.6e+20, "valence_top_at": "zone-boundary point k = (0, 0, 1)", "distance_to_the_next_valence_band_eV": 0.64}, "ground_state": {"method": "r²SCAN", "program": "dft", "energy_above_hull_meV_per_atom": 0, "magnetic_order": "none"}, "notes_on_the_results": {"notes": ["Holes, whose edge lies at the zone-boundary point k = (0, 0, 1): 1.19 mₑ along a, 4.22 along b and 51 along c, with a harmonic mean of 2.74. Their density-of-states mass, with all bands and valleys, is 7.90 mₑ. At the edge's own wavevector, the next band lies 0.87 eV lower. Among the states within 0.1 eV of the edge, that vertical distance falls to about 0.64 eV.", "HSE06 puts the valence top at Γ, so the holes' masses may differ from these.", "The gap of these bands, 0.95 eV, is well under HSE06's with spin–orbit coupling, 2.59, but HSE06 can overstate the gaps of such compounds, so either may be the nearer.", "The remaining notes are on the crystal's structure and ground state.", "At its size, the gap in r²SCAN is typically 20 to 40% too narrow, by our tests, and can be under half the real one."]}, "run_times": {"this_property": ["r²SCAN single point with band energies, 6 runs (5 atoms, 288 k-points): from 8 s (bands at 1 k-point) to 26 s (bands at 256 k-points) on 4 vCPUs (Intel Xeon), summing to 99 s.", "BoltzTraP2, band interpolation and Boltzmann transport (5 atoms, 3 bands, 603 irreducible k-points): 7 s on 4 vCPUs (AMD EPYC).", "Together these used 7.1 vCPU-minutes."]}}